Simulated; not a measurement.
{"formula": "Mg2GeSe4", "space_group": "Pnma", "property": "relaxed structure and ground state", "method": {"name": "PBEsol", "program": "dft", "in_general": "The crystal is relaxed with density functional theory in a plane-wave PAW code, using PBEsol, a GGA functional, with spin. DFT starts from a learned potential's guess (PET-MAD or PET-OMat) where that lies near the starting structure, and from the starting structure too where the guess goes far. A few collinear magnetic orders are tried wherever a moment survives, and the relaxation keeps the starting symmetry unless such an order lowers it. All this is at 0 K, for perfectly ordered crystals, without zero-point energy, spin–orbit coupling, a Hubbard U or long-range dispersion forces."}, "values": {"volume_Å3_per_atom": 23.65, "density_g_per_cm3": 4.38, "formation_energy_eV_per_atom": -0.834, "band_gap_eV": 1.37, "least_direct_gap_eV": 1.53, "magnetic_order": "none"}, "structure": {"cell": {"a": 13.419, "b": 7.824, "c": 6.309}, "sites": [["Mg", "4a", 0, 0, 0], ["Mg", "4c", 0.2306, 0.25, 0.4957], ["Ge", "4c", 0.4113, 0.25, 0.9098], ["Se", "4c", 0.072, 0.25, 0.7498], ["Se", "4c", 0.4067, 0.25, 0.2807], ["Se", "8d", 0.1694, 0.5148, 0.2427]], "relaxed_in": "PBEsol", "starting_structure": "a calculated one from the Materials Project", "before_relaxation": {"space_group": "Pnma", "cell": {"a": 13.5, "b": 7.854, "c": 6.338}, "sites": [["Mg", "4a", 0, 0, 0], ["Mg", "4c", 0.2308, 0.25, 0.4973], ["Ge", "4c", 0.4114, 0.25, 0.9104], ["Se", "4c", 0.0708, 0.25, 0.7481], ["Se", "4c", 0.4071, 0.25, 0.2784], ["Se", "8d", 0.1681, 0.5156, 0.245]]}}, "notes_on_the_results": {"notes": ["Relaxed Mg₂GeSe₄: space group Pnma, 28 atoms in the primitive cell, 23.65 Å³ per atom, 4.38 g/cm³", "Neighbours: Mg1 has 6 Se (2 at 2.69, 2 at 2.70 and 2 at 2.74 Å) [MgSe₆ octahedron, angles 83 to 97°]. Mg2 has 6 Se at 2.66 to 2.76 Å [MgSe₆ octahedron, angles 82 to 98°]. Ge has 4 Se (1 at 2.34 and 3 at 2.38 Å) [GeSe₄ tetrahedron, angles 101 to 117°]. Se1 has 1 Ge at 2.38 Å and 3 Mg (1 at 2.66 and 2 at 2.69 Å). Se2 has 1 Ge at 2.34 Å and 3 Mg (2 at 2.70 and 1 at 2.72 Å). Se3 has 1 Ge at 2.38 Å and 3 Mg (2 at 2.74 and 1 at 2.76 Å). The shortest Mg–Ge distance is 3.45 Å and Mg–Mg 3.91 Å.", "Formation energy: −0.834 eV per atom, from hcp Mg (space group P6_3/mmc), Ge (space group Fd-3m) and trigonal Se (space group P3_121).", "Magnetism: no moments survive from a start with parallel spins.", "Band gap (PBEsol): 1.37 eV, indirect, from Γ to a point near k = (0, 0, 0.33). The least direct gap is 1.53 eV, at a point near k = (0, 0, 0.31). Here k is in the reciprocal axes of the conventional cell."]}, "run_times": {"this_calculation": ["The learned potential PET-MAD, first guess at the structure, which DFT may not use (28 atoms): 11 s on 4 vCPUs (Intel Xeon).", "PBEsol single point, 2 runs (28 atoms): 26 s (72 k-points) and 29 s (18 k-points, spin-polarised) on 4 vCPUs (AMD EPYC).", "PBEsol relaxation (28 atoms, 18 k-points, 6 steps): 12 s on 16 vCPUs (AMD EPYC).", "PBEsol single point with band energies, 2 runs (28 atoms, 18 k-points): 14 s (bands at 23 k-points) and 19 s (bands at 37 k-points) on 16 vCPUs (Intel Xeon).", "Together these used 16 vCPU-minutes."]}}